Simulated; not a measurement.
{"formula": "CuC12H8O5N2·H2O", "space_group": "Cc", "property": "a calculation that gave no result", "of": {"calculation": "magnetocrystalline anisotropy", "settings": {"functional": "r2SCAN", "self-consistent": false}}, "method": {"name": "magnetocrystalline anisotropy, for the crystal as relaxed in r²SCAN+rVV10", "program": "dft"}, "notes": ["The remaining notes are on the crystal's structure and ground state.", "r²SCAN binds monovalent Cu in oxides too weakly against divalent Cu and the metal, by about 0.1 eV for each Cu atom in our test against measurement. So it makes Cu₂O unstable against CuO and Cu, though the real one is stable.", "Without a U, the gap in r²SCAN+rVV10 of a compound with moments on an open d shell can be several times too narrow.", "r²SCAN+rVV10 can choose the wrong magnetic order, or give one to a crystal that really has none."], "structure": {"cell": {"a": 11.277, "b": 8.283, "c": 12.259, "beta": 94.66}, "sites": [["N", "4a", 0, 0.0162, 0], ["N", "4a", 0.0096, 0.0227, 0.3213], ["H", "4a", 0.0412, 0.318, 0.0558], ["H", "4a", 0.1274, 0.4147, 0.5437], ["H", "4a", 0.1358, 0.2092, 0.7311], ["H", "4a", 0.2088, 0.1743, 0.2424], ["H", "4a", 0.1924, 0.1522, 0.4954], ["H", "4a", 0.2198, 0.4844, 0.7182], ["H", "4a", 0.2397, 0.1197, 0.1237], ["H", "4a", 0.3372, 0.134, 0.4476], ["H", "4a", 0.3048, 0.2991, 0.5314], ["H", "4a", 0.3549, 0.1078, 0.9115], ["Cu", "4a", 0.0147, 0.0283, 0.1616], ["C", "4a", 0.0336, 0.0807, 0.9053], ["C", "4a", 0.0814, 0.3509, 0.9818], ["C", "4a", 0.0827, 0.2417, 0.895], ["C", "4a", 0.1304, 0.4964, 0.4752], ["C", "4a", 0.1309, 0.2927, 0.7988], ["C", "4a", 0.181, 0.4497, 0.3801], ["C", "4a", 0.1787, 0.4454, 0.7907], ["C", "4a", 0.2685, 0.2177, 0.4675], ["C", "4a", 0.3938, 0.2808, 0.0571], ["C", "4a", 0.4151, 0.2152, 0.789], ["C", "4a", 0.4507, 0.3698, 0.973], ["C", "4a", 0.4574, 0.3449, 0.8626], ["O", "4a", 0.1795, 0.1132, 0.178], ["O", "4a", 0.2359, 0.3053, 0.3689], ["O", "4a", 0.341, 0.1497, 0.0337], ["O", "4a", 0.3645, 0.0897, 0.8305], ["O", "4a", 0.3992, 0.3466, 0.151], ["O", "4a", 0.4266, 0.227, 0.6902]], "relaxed_in": "r²SCAN+rVV10", "starting_structure": "a measured one from the Crystallography Open Database"}, "ground_state": {"method": "r²SCAN+rVV10", "program": "dft", "energy_above_hull_meV_per_atom": 211, "magnetic_order": "antiferromagnetic"}, "notes_on_the_results": {"notes": ["The anisotropy is not settled, since second variation couldn't be solved, and self-consistent runs alone aren't made for an order of so low a symmetry. The finest k-mesh has 18 points, with a smearing of 0.05 eV.", "The remaining notes are on the crystal's structure and ground state.", "Its volume ends 5% smaller than in the measured structure from which it began. The calculation leaves out thermal and zero-point expansion."]}, "run_times": {"this_calculation": ["r²SCAN single point with force-theorem magnetic anisotropy, stopped by an error (62 atoms, 18 k-points, spin-polarised): 3.4 min on 16 vCPUs (AMD EPYC).", "r²SCAN single point (62 atoms, 18 k-points, spin-polarised): 64 s on 16 vCPUs (AMD EPYC).", "pymatgen, Ewald sums of magnetic dipoles: 1 s on 4 vCPUs (AMD EPYC).", "Together these used 71 vCPU-minutes."]}}